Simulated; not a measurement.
{"formula": "Y3Sc2Sn3", "space_group": "P6_3/mcm", "property": "electric field gradients and quadrupole couplings", "method": {"name": "r²SCAN", "program": "dft", "known_error": "In our tests on 74 crystals, none a known magnet or with a U, 83 quadrupole couplings lay typically 10% from the measured ones, but small ones can be far off, and in four salts with nearly degenerate d orbitals Fe's Mössbauer splittings were mostly 1.6 to 3 times too large."}, "notes": ["The gradients are for atoms at rest. Vzz is the tensor's principal value of largest size. A coupling is the size of eQVzz/h, for the isotope's tabulated quadrupole moment Q (Stone, IAEA, INDC(NDS)-0833, 2021).", "Spin–orbit coupling is left out, which can move the gradients at and beside Sn. In our tests it moved some heavy elements' by next to nothing, and Bi's in Bi₂Se₃ by over half.", "The gradients are those of the magnetic state, whose order, uneven filling of the orbitals or slight distortion can give a site a gradient or an asymmetry that the structure's symmetry forbids. Where it makes a site's atoms differ, the largest is given. An NQR line leaves out the hyperfine field of that order, which would split it."], "caution": "Some of these results are doubtful; see the notes after them.", "structure": {"cell": {"a": 8.784, "c": 6.296}, "sites": [["Y", "6g", 0.2413, 0, 0.25], ["Sc", "4d", "1/3", "2/3", 0], ["Sn", "6g", 0.6007, 0, 0.25]], "relaxed_in": "r²SCAN", "starting_structure": "a guess, made by putting other elements into another crystal's structure, and relaxing or resizing it with learned potentials"}, "values": {"sites": {"Y": {"Vzz_1e21_V_per_m2": -2.79, "asymmetry": 0.35}, "Sc": {"Vzz_1e21_V_per_m2": -0.84, "asymmetry": 0.0, "Vzz_axis": "along c (towards a neighbouring Sc)", "isotope": "45Sc", "quadrupole_coupling_size_MHz": 4.47, "highest_NQR_line_MHz": 0.958}, "Sn": {"Vzz_1e21_V_per_m2": 11.1, "asymmetry": 0.55}}}, "ground_state": {"method": "r²SCAN", "program": "dft", "energy_above_hull_meV_per_atom": 0, "magnetic_order": "ferromagnetic", "kind_of_order_is_decided_in_this_method": false}, "notes_on_the_results": {"notes": ["At Y and Sn, a coarser mesh of k-points may change the gradient by up to a quarter, or by 0.04 × 10²¹ V/m² where it is small.", "The remaining notes are on the crystal's structure and ground state.", "The magnetic order is undecided, since the lowest states are too close to rank with confidence. DFT often gives a metal weak moments that the real one lacks, so this one's may not be real."]}, "run_times": {"this_property": ["r²SCAN single point with electric field gradients, 2 runs (16 atoms, spin-polarised): 38 s (288 k-points) and 74 s (640 k-points) on 16 vCPUs (AMD EPYC)."]}}